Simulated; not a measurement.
{"formula": "Ag6TaVS8", "space_group": "P-4m2", "property": "infrared spectrum", "method": {"name": "r²SCAN+rVV10, from the harmonic vibrations at Γ and the Born charges, with the response to a field in r²SCAN", "program": "dft", "known_error": "In our tests of r²SCAN on 200 measured infrared and Raman lines of 41 crystals, half of the frequencies were within 1.6% and nine in ten within 7%, soft ones worst, but no intensity was compared with a measurement."}, "notes": ["By symmetry, the optical modes are 5A1 + 3B1, seen in Raman spectra alone; 9B2 + 12E, seen in both Raman and infrared spectra; and 4A2, seen in neither.", "Only a few kinds of bond are examined in naming a mode's motion, so it may also stretch others.", "The lines are at their harmonic, transverse frequencies. Stability away from Γ wasn't calculated. Intensities are areas, averaged over directions and for a mole of the formula as it's written. A relative one has the largest as 100, and is null where symmetry forbids the line. Brackets give the direction of the field that is absorbed. Only the main shares of the kinetic energy are given.", "The values leave out spin–orbit coupling.", "The remaining notes are on the crystal's structure and ground state.", "r²SCAN+rVV10 puts Cu's and Ag's filled d levels too high, so such a compound's gap is typically 0.6 to 1.1 eV too narrow, and can close."], "caution": "Some of these results are doubtful; see the notes after them.", "values": {"infrared_active_lines": 21, "strongest_line_cm-1": 374, "its_intensity_km_per_mol": 417, "total_intensity_km_per_mol": 1149, "highest_polar_longitudinal_frequency_cm-1": 406, "lines": [{"frequency_cm-1": 12, "symmetry": "A2", "relative_intensity": null, "raman_active": false, "kinetic_energy": "Ag 86%"}, {"frequency_cm-1": 36, "symmetry": "B2 (∥ c)", "relative_intensity": 0, "raman_active": true, "kinetic_energy": "Ag 64%, S 20%"}, {"frequency_cm-1": 36, "symmetry": "E (⊥ c)", "relative_intensity": 0, "raman_active": true, "kinetic_energy": "Ag 90%"}, {"frequency_cm-1": 36, "symmetry": "A2", "relative_intensity": null, "raman_active": false, "kinetic_energy": "Ag 90%"}, {"frequency_cm-1": 39, "symmetry": "E (⊥ c)", "relative_intensity": 0, "raman_active": true, "kinetic_energy": "Ag 89%"}, {"frequency_cm-1": 64, "symmetry": "E (⊥ c)", "relative_intensity": 0, "raman_active": true, "kinetic_energy": "Ag 82%"}, {"frequency_cm-1": 91, "symmetry": "B1", "relative_intensity": null, "raman_active": true, "kinetic_energy": "Ag 89%"}, {"frequency_cm-1": 94, "symmetry": "B2 (∥ c)", "relative_intensity": 0, "raman_active": true, "kinetic_energy": "Ag 73%, Ta 24%"}, {"frequency_cm-1": 98, "symmetry": "E (⊥ c)", "relative_intensity": 0, "raman_active": true, "kinetic_energy": "Ag 68%, Ta 27%"}, {"frequency_cm-1": 106, "symmetry": "B2 (∥ c)", "relative_intensity": 0, "raman_active": true, "kinetic_energy": "Ag 96%"}, {"frequency_cm-1": 117, "symmetry": "A1", "relative_intensity": null, "raman_active": true, "kinetic_energy": "Ag 95%"}, {"frequency_cm-1": 118, "symmetry": "E (⊥ c)", "relative_intensity": 1, "raman_active": true, "kinetic_energy": "Ag 59%, Ta 30%"}, {"frequency_cm-1": 128, "symmetry": "B2 (∥ c)", "relative_intensity": 0, "raman_active": true, "kinetic_energy": "Ag 63%, Ta 26%"}, {"frequency_cm-1": 144, "symmetry": "B2 (∥ c)", "relative_intensity": 2, "raman_active": true, "kinetic_energy": "S 39%, V 34%, Ag 27%"}, {"frequency_cm-1": 150, "symmetry": "E (⊥ c)", "relative_intensity": 5, "raman_active": true, "kinetic_energy": "S 42%, V 36%, Ag 22%"}, {"frequency_cm-1": 211, "symmetry": "A2", "relative_intensity": null, "raman_active": false, "kinetic_energy": "S 87%"}, {"frequency_cm-1": 224, "symmetry": "E (⊥ c)", "relative_intensity": 0, "raman_active": true, "kinetic_energy": "S 90%"}, {"frequency_cm-1": 242, "symmetry": "A2", "relative_intensity": null, "raman_active": false, "kinetic_energy": "S 88%"}, {"frequency_cm-1": 242, "symmetry": "E (⊥ c)", "relative_intensity": 0, "raman_active": true, "kinetic_energy": "S 89%"}, {"frequency_cm-1": 264, "symmetry": "B2 (∥ c)", "relative_intensity": 3, "raman_active": true, "kinetic_energy": "S 86%"}, {"frequency_cm-1": 264, "symmetry": "E (⊥ c)", "relative_intensity": 7, "raman_active": true, "kinetic_energy": "S 90%"}, {"frequency_cm-1": 273, "symmetry": "B1", "relative_intensity": null, "raman_active": true, "kinetic_energy": "S 93%"}, {"frequency_cm-1": 273, "symmetry": "A1", "relative_intensity": null, "raman_active": true, "kinetic_energy": "S 98%"}, {"frequency_cm-1": 295, "symmetry": "E (⊥ c)", "relative_intensity": 3, "raman_active": true, "kinetic_energy": "S 94%"}, {"frequency_cm-1": 296, "symmetry": "A1", "relative_intensity": null, "raman_active": true, "kinetic_energy": "S 99%"}, {"frequency_cm-1": 298, "symmetry": "B2 (∥ c)", "relative_intensity": 2, "raman_active": true, "kinetic_energy": "S 89%"}, {"frequency_cm-1": 298, "symmetry": "B1", "relative_intensity": null, "raman_active": true, "kinetic_energy": "S 95%"}, {"frequency_cm-1": 361, "symmetry": "A1", "relative_intensity": null, "raman_active": true, "kinetic_energy": "S 99%", "motion": "stretches V–S"}, {"frequency_cm-1": 373, "symmetry": "B2 (∥ c)", "relative_intensity": 40, "raman_active": true, "kinetic_energy": "S 80%, Ta 18%", "motion": "stretches Ta–S"}, {"frequency_cm-1": 374, "symmetry": "E (⊥ c)", "relative_intensity": 100, "raman_active": true, "kinetic_energy": "S 80%, Ta 18%", "motion": "stretches Ta–S"}, {"frequency_cm-1": 396, "symmetry": "A1", "relative_intensity": null, "raman_active": true, "kinetic_energy": "S 99%", "motion": "stretches Ta–S"}, {"frequency_cm-1": 398, "symmetry": "B2 (∥ c)", "relative_intensity": 44, "raman_active": true, "kinetic_energy": "V 55%, S 44%", "motion": "stretches V–S"}, {"frequency_cm-1": 401, "symmetry": "E (⊥ c)", "relative_intensity": 66, "raman_active": true, "kinetic_energy": "V 54%, S 45%", "motion": "stretches V–S"}]}, "structure": {"cell": {"a": 8.437, "c": 5.973}, "sites": [["Ag", "1a", 0, 0, 0], ["Ag", "1b", 0.5, 0.5, 0], ["Ag", "4i", 0.2479, 0.2479, 0.5], ["Ta", "1c", 0.5, 0.5, 0.5], ["V", "1d", 0, 0, 0.5], ["S", "4j", 0.2159, 0, 0.2827], ["S", "4k", 0.2738, 0.5, 0.2752]], "relaxed_in": "r²SCAN+rVV10", "starting_structure": "a calculated one from the Open Quantum Materials Database"}, "ground_state": {"method": "r²SCAN+rVV10", "program": "dft", "energy_above_hull_meV_per_atom": 46, "magnetic_order": "none"}, "notes_on_the_results": {"notes": ["The Born charges, as means over directions and each element's atoms, are 0.37 for Ag, 2.32 for Ta, 1.81 for V and −0.79 for S. A line's dipole needn't follow from the mean Born charges, since their principal values run from −1.84 to −0.12 for S.", "The lowest vibration at Γ, at 12 cm⁻¹, is too near zero to tell whether the crystal would distort."]}, "run_times": {"this_property": ["r²SCAN+rVV10 finite-difference Γ-point phonons with their ground state (16 atoms, 54 k-points): 1.9 min on 16 vCPUs (AMD EPYC).", "r²SCAN DFPT permittivity and Born charges with their ground state (16 atoms, 54 k-points, further k-points of its own for the field's response): 21 s on 16 vCPUs (AMD EPYC).", "Together these used 36 vCPU-minutes."]}}